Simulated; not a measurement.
{"formula": "NaMgF3", "space_group": "Pnma", "property": "the elastic constants, and the bulk, shear and Young's moduli, in a hybrid", "method": {"name": "small strains in a hybrid, starting from the crystal as relaxed in PBE0", "program": "dft", "run_in": "PBE0", "as_run": ["The DFT code strained the relaxed crystal in PBE0. Its stresses are corrected for a coarse k-mesh by runs of r²SCAN."], "in_general": "The crystal is strained slightly along each independent direction, in the hybrid that relaxed it and its own magnetic order. Each cell's atoms are relaxed on a coarse k-mesh, and r²SCAN's change of stress on a fine one corrects for that, except in a magnetic or correlated insulator, or where a strain nearly closes r²SCAN's gap. The moduli are Hill's means at 0 K. The DFT code relaxes the crystal and each strained cell's atoms, and gives the stresses. Our own scripts combine them and fit the constants."}, "notes": ["The DFT code strained the relaxed crystal in PBE0. Its stresses are corrected for a coarse k-mesh by runs of r²SCAN."], "structure": {"cell": {"a": 5.506, "b": 7.675, "c": 5.358}, "sites": [["Na", "4c", 0.049, 0.25, 0.4882], ["Mg", "4a", 0, 0, 0], ["F", "4c", 0.4706, 0.25, 0.5918], ["F", "8d", 0.2042, 0.5479, 0.7017]], "relaxed_in": "PBE0", "starting_structure": "a measured one from the Crystallography Open Database"}, "values": {"bulk_modulus_in_GPa": 74, "shear_modulus_in_GPa": 45, "Young's_modulus_in_GPa": 112}, "notes_on_the_results": {"notes": ["Elastic constants in GPa (atoms relaxed under strains of about 1%, x along a and y in the plane of a and b): C₁₁ = 140, C₁₂ = 42.2, C₁₃ = 50.0, C₂₂ = 139, C₂₃ = 37.7, C₃₃ = 125, C₄₄ = 41.3, C₅₅ = 47.4, C₆₆ = 45.7.", "A polycrystal, by Hill's mean: bulk modulus 73.6 GPa, shear modulus 45.0 GPa, Young's modulus 112 GPa, Poisson's ratio 0.25.", "Held at the hybrid's lattice and not its own, and with its atoms relaxed, r²SCAN gives a bulk modulus of 71.9 GPa and a shear modulus of 45.4 GPa."]}, "run_times": {"this_calculation": ["r²SCAN relaxation in a fixed cell for the elastic constants, 7 runs (20 atoms, 90 k-points): from 6 s (3 steps) to 13 s (4 steps) on 16 vCPUs, summing to 70 s.", "PBE0 relaxation in a fixed cell for the elastic constants, 6 runs (20 atoms, 18 k-points): from 17 s (4 steps) to 37 s (3 steps) on 16 vCPUs, summing to 2.6 min.", "r²SCAN single point for the elastic constants, 12 runs (20 atoms): from 8 s (18 k-points) to 18 s (90 k-points) on 4 vCPUs (Intel Xeon), summing to 2.6 min.", "Together these used 71 vCPU-minutes."]}}